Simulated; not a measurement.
{"series": "Capture at the (+1/0) level of Ga_Si in silicon, alone and with a neighbouring defect", "what_changes": "the neighbour", "about": "These values are gathered from the members' own records, and the series may have further members that aren't given here. A pair of members is compared in the methods that have both. The methods disagree on it if two put it in opposite orders, each by more than any stated margin, and it's otherwise too close to tell if one is within that margin. Signs are counted likewise. A percentage is null where the mean size is within the margin. Agreement between methods doesn't show that they're right.", "quantities": [{"quantity": "the level above the valence band, in eV", "methods_and_checks": ["DFT, in supercells of 120 to 224 sites, with the screened hybrid HSE06, r²SCAN with 1/ε∞ of exact exchange (DD-r²SCAN), the middle-range hybrid HISS and plain r²SCAN. Each has its own band edges and its own curves, along the line between the two charges' minima. A small v is a vacancy. HSE06's levels passed their lab check, missing 55 measured ones, mostly in Si, Ge and GaN, by 0.13 eV on average (10% of the gap), while HISS's and r²SCAN's failed it. HSE06's differences within a host missed by 0.14 eV, nearly their own mean size, its only three in oxides were about 0.4 eV too shallow, and no gate oxide or silicon nitride was checked."], "members": [{"member": "Ga_Si–v_Si", "DD-r²SCAN": 0.23, "HISS": 0.39}, {"member": "Ga_Si–S_Si", "HSE06": 0.97, "DD-r²SCAN": 0.9, "HISS": 1.26, "r²SCAN": 0.63}, {"member": "Ga_Si–Cr_i", "note": "Its own record has further notes.", "HISS": 0.38}, {"member": "Ga_Si–Mn_i", "note": "Its own record has further notes.", "HSE06": 0.88, "DD-r²SCAN": 0.78, "HISS": 1.16, "r²SCAN": 0.47}, {"member": "Ga_Si–Fe_i", "note": "Its own record has further notes.", "r²SCAN": 0.02}, {"member": "Ga_Si–Se_Si", "HSE06": 0.96, "DD-r²SCAN": 0.89, "HISS": 1.24, "r²SCAN": 0.62}, {"member": "Ga_Si–Sn_Si", "note": "Its own record has further notes. It's outside the gap in HSE06 and HISS.", "HISS": -0.07}, {"member": "Ga_Si–Te_Si", "note": "Its own record has further notes.", "HSE06": 1.08, "DD-r²SCAN": 1.03, "HISS": 1.37}, {"member": "Ga_Si–Pt_Si", "HSE06": 0.43, "DD-r²SCAN": 0.42, "HISS": 0.53, "r²SCAN": 0.29}, {"member": "Au_Si–Ga_Si", "note": "Its own record has further notes.", "DD-r²SCAN": 0.18}]}, {"quantity": "the mean of the two charges' relaxation energies, in eV", "methods_and_checks": ["DFT, in supercells of 120 to 224 sites, with the screened hybrid HSE06, r²SCAN with 1/ε∞ of exact exchange (DD-r²SCAN), the middle-range hybrid HISS and plain r²SCAN. Each has its own band edges and its own curves, along the line between the two charges' minima. A small v is a vacancy. These missed their lab check: 20 in HSE06, mostly in GaN, were too large by 0.17 eV on average (53% of their mean), as an offset and not a factor, though changes within a host were good to 28%."], "members": [{"member": "Ga_Si–v_Si", "HSE06": 0.16}, {"member": "Ga_Si–S_Si", "HSE06": 0.04, "DD-r²SCAN": 0.04, "HISS": 0.04, "r²SCAN": 0.03}, {"member": "Ga_Si–Cr_i", "note": "Its own record has further notes.", "HSE06": 0.07, "DD-r²SCAN": 0.06, "HISS": 0.07, "r²SCAN": 0.05}, {"member": "Ga_Si–Mn_i", "note": "Its own record has further notes.", "HSE06": 0.08, "DD-r²SCAN": 0.08, "HISS": 0.09, "r²SCAN": 0.06}, {"member": "Ga_Si–Fe_i", "note": "Its own record has further notes.", "HSE06": 0.08, "DD-r²SCAN": 0.08, "HISS": 0.09, "r²SCAN": 0.06}, {"member": "Ga_Si–Se_Si", "HSE06": 0.04, "DD-r²SCAN": 0.04, "HISS": 0.04, "r²SCAN": 0.03}, {"member": "Ga_Si–Sn_Si", "note": "Its own record has further notes.", "HSE06": 0.06}, {"member": "Ga_Si–Te_Si", "note": "Its own record has further notes.", "HSE06": 0.02, "DD-r²SCAN": 0.03, "HISS": 0.02}, {"member": "Ga_Si–Pt_Si", "HISS": 0.17}, {"member": "Au_Si–Ga_Si", "note": "Its own record has further notes.", "HSE06": 0.08, "DD-r²SCAN": 0.07, "r²SCAN": 0.03}]}, {"quantity": "the classical barrier to capturing an electron, in eV, where the level is in the gap and the curves give one under 2.5"}, {"quantity": "the classical barrier to capturing a hole, in eV, where the level is in the gap and the curves give one under 2.5", "methods_and_checks": ["DFT, in supercells of 120 to 224 sites, with the screened hybrid HSE06, r²SCAN with 1/ε∞ of exact exchange (DD-r²SCAN), the middle-range hybrid HISS and plain r²SCAN. Each has its own band edges and its own curves, along the line between the two charges' minima. A small v is a vacancy. These missed their lab check: half of 16 in HSE06 were 0.12 to 2.3 eV where the measured activation energy is under 0.09, so a high one doesn't show that the real capture is slow."], "members": [{"member": "Ga_Si–v_Si", "HSE06": 0.03, "DD-r²SCAN": 0.03, "r²SCAN": 0.0}, {"member": "Ga_Si–S_Si", "note": "HSE06's is over 2.5."}, {"member": "Ga_Si–Cr_i", "note": "Its own record has further notes. HSE06's, DD-r²SCAN's, HISS's and r²SCAN's rest on an extended curve.", "r²SCAN": 0.02}, {"member": "Ga_Si–Mn_i", "note": "Its own record has further notes. HSE06's rests on an extended curve."}, {"member": "Ga_Si–Fe_i", "note": "Its own record has further notes. HSE06's, DD-r²SCAN's and HISS's rest on an extended curve.", "DD-r²SCAN": 0.05, "r²SCAN": 0.01}, {"member": "Ga_Si–Se_Si", "note": "HSE06's is over 2.5."}, {"member": "Ga_Si–Sn_Si", "note": "Its own record has further notes."}, {"member": "Ga_Si–Te_Si", "note": "Its own record has further notes. HSE06's is over 2.5."}, {"member": "Ga_Si–Pt_Si", "note": "HSE06's, DD-r²SCAN's and HISS's rest on an extended curve."}, {"member": "Au_Si–Ga_Si", "note": "Its own record has further notes. HSE06's, DD-r²SCAN's, HISS's and r²SCAN's rest on an extended curve.", "HSE06": 0.07, "HISS": 0.04}]}]}